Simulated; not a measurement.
{"formula": "NaOH·4H2O", "space_group": "P2_12_12_1", "property": "orbital make-up of the electronic states", "method": {"name": "r²SCAN+rVV10, with Löwdin's projections of the states", "program": "our DFT code", "known_error": "In our tests on 61 crystals, our DFT code and VASP agreed within 0.05 eV on a centre and 1 point on a share nine times in ten, but another choice of orbitals often changes a share by 10 to 60% of itself, and typically moves a centre by 0.1 eV, or by 0.3 for an early metal's d and 0.7 for a metal's p."}, "notes": ["Our DFT code projects the states on free atoms' orbitals, made orthogonal by Löwdin's method, and our own script averages over energy, so counts and shares are approximate.", "A shell's centre is the mean energy of the middle 80% of its filled states, over all its element's atoms, and its marks are the means around their 10% and 90% points. Its count includes its share of the bonds, so a formally empty shell has one too.", "What a shell has below the lowest energy that is counted, as in the 2s bands of N, O and F, is left out, so its count can be short.", "Energies are from the valence-band top, and states are counted down to −12 eV. A shell may have gaps between its marks, so its centre is a mean and needn't be a level. Weight in a distant band can pull a mark far out, and the centre too.", "The shares of the highest filled and the lowest empty state are means over any states that are degenerate with them. Those within 0.3 eV can differ, since a flatter band nearby can outweigh that state.", "The remaining notes are on the crystal's structure and ground state.", "The gap in r²SCAN+rVV10 is typically 20 to 30% too narrow, by our tests."], "caution": "Some of these results are doubtful; see the notes after them.", "values": {"filled_shells": {"O 2p": {"electrons_per_atom": 5.1, "centre_eV": -2.7, "lower_mark_eV": -6.7, "upper_mark_eV": -0.2}, "H 1s": {"electrons_per_atom": 0.4, "centre_eV": -5.98, "lower_mark_eV": -7.1, "upper_mark_eV": -3.2}}, "shares_within_0.3_eV_of_the_valence_band_top_percent": {"O 2p": 97, "H 1s": 1, "the rest": 1}, "shares_within_0.3_eV_of_the_conduction_band_bottom_percent": {"H 1s": 40, "O 2p": 4, "the rest": 55}, "shares_of_the_highest_filled_state_percent": {"O 2p": 98, "H 1s": 1, "the rest": 1}, "shares_of_the_lowest_empty_state_percent": {"H 1s": 39, "O 2p": 2, "the rest": 59}}, "structure": {"cell": {"a": 6.152, "b": 6.072, "c": 12.887}, "sites": [["Na", "4a", 0.013, 0.2573, 0.2503], ["O", "4a", 0.068, 0.532, 0.5486], ["O", "4a", 0.0761, 0.5822, 0.949], ["O", "4a", 0.146, 1.0037, 0.1278], ["O", "4a", 0.154, 0.9924, 0.371], ["O", "4a", 0.2144, 0.4704, 0.742], ["H", "4a", 0.0646, 0.7418, 0.9489], ["H", "4a", 0.0656, 0.0183, 0.0606], ["H", "4a", 0.0888, 0.6895, 0.5508], ["H", "4a", 0.0731, 0.0209, 0.435], ["H", "4a", 0.1197, 0.5073, 0.7994], ["H", "4a", 0.1389, 0.492, 0.6748], ["H", "4a", 0.1952, 0.0312, 0.8942], ["H", "4a", 0.2053, 0.0284, 0.6085], ["H", "4a", 0.2181, 0.5432, 0.9851]], "relaxed_in": "r²SCAN+rVV10", "starting_structure": "a calculated one from the Materials Project"}, "ground_state": {"method": "r²SCAN+rVV10", "program": "our DFT code", "energy_above_hull_meV_per_atom": 3, "magnetic_order": "none"}, "notes_on_the_results": {"notes": ["The rest of the states lies in shells that aren't named, such as most elements' outer s, or in no orbital, as between the atoms. At the conduction-band bottom it is so large that the named shells are a poor description. Most metals' empty p shells aren't projected on, so their neighbours' counts and shares take in part of that weight."]}, "run_times": {"this_property": ["Our DFT code, r²SCAN+rVV10 single point with density of states (60 atoms, 48 k-points, 405-point k-mesh for the density of states): 80 s on 16 vCPUs (AMD EPYC)."]}}